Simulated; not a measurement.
{"formula": "Rb2NaNp3S8", "space_group": "Pc", "property": "orbital make-up of the electronic states", "method": {"name": "r²SCAN+rVV10, with Löwdin's projections of the states", "program": "our DFT code", "known_error": "In our tests on 61 crystals, our DFT code and VASP agreed within 0.05 eV on a centre and 1 point on a share nine times in ten, but another choice of orbitals often changes a share by 10 to 60% of itself, and typically moves a centre by 0.1 eV, or by 0.3 for an early metal's d and 0.7 for a metal's p."}, "notes": ["Our DFT code projects the states on free atoms' orbitals, made orthogonal by Löwdin's method, and our own script averages over energy, so counts and shares are approximate.", "A shell's centre is the mean energy of the middle 80% of its filled states, over all its element's atoms, and its marks are the means around their 10% and 90% points. Its count includes its share of the bonds, so a formally empty shell has one too.", "Energies are from the valence-band top, and states are counted down to −12 eV, or −17 for Rb 4p, Np 6d and S 3p. A shell may have gaps between its marks, so its centre is a mean and needn't be a level. Weight in a distant band can pull a mark far out, and the centre too.", "In reality the 5f states of Np are much changed by spin–orbit coupling and by correlation, which are left out, so their figures are only a rough guide.", "The shares of the highest filled and the lowest empty state are means over any states that are degenerate with them. Those within 0.3 eV can differ, since a flatter band nearby can outweigh that state.", "The rest of the states lies in shells that aren't named, such as most elements' outer s, or in no orbital, as between the atoms. Most metals' empty p shells aren't projected on, so their neighbours' counts and shares take in part of that weight.", "The d shell of Np is wide enough to take in part of the neighbours' states, so its weight in the filled states can be too high.", "These states are calculated without spin–orbit coupling, which would split Rb 4p.", "The remaining notes are on the crystal's structure and ground state.", "A partly filled 5f shell has several states in r²SCAN, and a calculation can end in one that is up to 0.1 eV per atom above the lowest, with another gap and another ranking of the magnetic orders. An order of the 5f electrons can distort a crystal far more here than it really does: in our tests it strained a cubic one by 3.5%.", "The ground state's moments on neptunium are the spins alone, without the orbital moments that spin–orbit coupling brings. The real moments on neptunium, and their order, may be quite different, or they may vanish.", "r²SCAN puts the filled 5f levels of neptunium too high and the empty ones too low, so the real gap may be much wider than r²SCAN's.", "r²SCAN+rVV10 can choose the wrong magnetic order, or give one to a crystal that really has none."], "caution": "The crystal's structure or ground state is in some doubt; see the notes after the results.", "structure": {"cell": {"a": 8.088, "b": 8.027, "c": 13.892, "beta": 106.55}, "sites": [["Rb", "2a", 0, 0.2484, 0], ["Rb", "2a", 0.0046, 0.2514, 0.3394], ["Na", "2a", 0.5117, 0.2517, 0.421], ["Np", "2a", 0.4887, 0.2476, 0.9145], ["Np", "2a", 0.4963, 0.0031, 0.6671], ["Np", "2a", 0.4965, 0.4982, 0.6673], ["S", "2a", 0.3092, 0.2532, 0.7173], ["S", "2a", 0.3128, 0.0086, 0.9742], ["S", "2a", 0.3148, 0.4877, 0.978], ["S", "2a", 0.3175, 0.2574, 0.2105], ["S", "2a", 0.6783, 0.2597, 0.6295], ["S", "2a", 0.6781, 0.4815, 0.8555], ["S", "2a", 0.6795, 0.0149, 0.8588], ["S", "2a", 0.6809, 0.2516, 0.1141]], "relaxed_in": "r²SCAN+rVV10", "starting_structure": "a calculated one from the Alexandria database"}, "values": {"filled_shells": {"Rb 4p": {"electrons_per_atom": 6.0, "centre_eV": -10.43, "lower_mark_eV": -10.8, "upper_mark_eV": -10.2}, "Np 6d": {"electrons_per_atom": 2.4, "centre_eV": null, "lower_mark_eV": null, "upper_mark_eV": -1.6}, "Np 5f": {"electrons_per_atom": 3.9, "centre_eV": -0.89, "lower_mark_eV": -2.0, "upper_mark_eV": -0.2}, "S 3p": {"electrons_per_atom": 4.6, "centre_eV": -1.97, "lower_mark_eV": -3.1, "upper_mark_eV": -0.9}}, "shares_within_0.3_eV_of_the_valence_band_top_percent": {"Np 5f": 71, "S 3p": 26, "Np 6d": 1, "the rest": 2}, "shares_within_0.3_eV_of_the_conduction_band_bottom_percent": {"Np 5f": 70, "S 3p": 23, "Np 6d": 4, "the rest": 3}, "shares_of_the_highest_filled_state_percent": {"Np 5f": 62, "S 3p": 35, "Np 6d": 1, "the rest": 1}, "shares_of_the_lowest_empty_state_percent": {"Np 5f": 72, "S 3p": 18, "Np 6d": 7, "the rest": 3}, "other_spins_edge_below_the_valence_band_top_eV": 0.76, "other_spins_edge_above_the_conduction_band_bottom_eV": 1.04, "top_and_bottom_have_opposite_spins": false}, "ground_state": {"method": "r²SCAN+rVV10", "program": "our DFT code", "energy_above_hull_meV_per_atom": 83, "magnetic_order": "ferromagnetic", "kind_of_order_is_decided_in_this_method": false}, "notes_on_the_results": {"notes": ["Part of Np 6d lies far down, among the s bands, which pull its lower mark down to −11.8 eV, and can pull its centre too, which comes out at −4.11 eV, so neither is given as a value.", "The highest energy at which Rb 4p holds most of the states is −10.02 eV, and the next band begins 6.25 eV above that.", "The remaining notes are on the crystal's structure and ground state.", "The crystal's relaxation began in space group R3m with 14 atoms in the primitive cell, and didn't keep that symmetry.", "The magnetic order is undecided, since an order that lay near or below parallel spins in rougher runs has no final run on this structure."]}, "run_times": {"this_property": ["Our DFT code, r²SCAN+rVV10 single point with density of states, with its SCF unconverged, 2 runs (28 atoms, 245-point k-mesh for the density of states, spin-polarised): 17 min (48 k-points) and 48 min (120 k-points) on 16 vCPUs (Intel Xeon).", "Our DFT code, r²SCAN+rVV10 single point with density of states, 2 runs (28 atoms, 245-point k-mesh for the density of states, spin-polarised): 44 min (48 k-points) and 82 min (120 k-points) on 32 vCPUs (Intel Xeon).", "Together these used 85 vCPU-hours."]}}